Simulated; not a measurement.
{"series": "Knocking atoms off diamond(100)-(2×1), with one H on each dimer atom, along the normal", "what_changes": "the kicked atoms", "about": "These values are gathered from the members' own records, and the series may have further members that aren't given here. A pair of members is compared in the methods that have both. The methods disagree on it if two put it in opposite orders, each by more than any stated margin, and it's otherwise too close to tell if one is within that margin. Signs are counted likewise. A percentage is null where the mean size is within the margin. Agreement between methods doesn't show that they're right.", "quantities": [{"quantity": "the least kick that takes it off, in eV", "methods_and_checks": ["Molecular dynamics in r²SCAN in VASP, on few k-points, with each threshold found to within 3%. Where surfaces are compared, each has one site, chosen for its few bonds to the host, and beside a foreign atom if any is. It needn't be the easiest site. A group's atoms all get the same velocity, and the threshold for a recoil of just one of them could be quite different. A sample was searched again in other functionals. Three thresholds in r²SCAN were checked against electron-beam damage. A threshold's largest part is the energy to free an atom, which was checked by 24 elements' cohesive energies, without zero-point or spin–orbit terms. In r²SCAN those are a mean of 0.36 eV (6%) off, and the differences between elements 0.51 eV (25%), of which 94% have the right sign. The three thresholds meet the marks that were set beforehand, but those differences miss theirs, of 20%, so a comparison between elemental solids is rough."], "members": [{"member": "CH from atom 112, with 3 bonds to C", "r²SCAN": 15.3}, {"member": "H from atom 144, with 1 bond to C", "r²SCAN": 4.78}]}, {"quantity": "the frozen removal energy, in eV", "methods_and_checks": ["In VASP, on few k-points. The energy to take the kicked atoms far away with every atom frozen, theirs and the slab's, as single points on the r²SCAN structure. The slab and the free atoms are each neutral, and each the lowest that a few starting spins led to. The other methods start from r²SCAN's electronic states, and only rVV10 has long-range dispersion. Nothing relaxes, so it's more than a desorption energy. It can't be measured."], "members": [{"member": "CH from atom 112, with 3 bonds to C", "r²SCAN": 11.65, "r²SCAN+rVV10": 11.81, "PBEsol": 12.37, "RPBE": 11.06, "HSE06": 12.15}, {"member": "H from atom 144, with 1 bond to C", "r²SCAN": 4.62, "r²SCAN+rVV10": 4.65, "PBEsol": 4.82, "RPBE": 4.52, "HSE06": 4.7}], "agreement": {"margin": 0.1, "all methods": {"on_each_member's_sign": {"agree": 2, "disagree": 0}, "on_each_pair's_order": {"agree": 1, "disagree": 0}}, "r²SCAN+rVV10 against r²SCAN": {"on_each_member's_sign": {"agree": 2, "disagree": 0}, "on_each_pair's_order": {"agree": 1, "disagree": 0}, "mean_difference": 0.095, "mean_absolute_difference_as_percent_of_the_mean_size": 1.2, "mean_absolute_difference_in_changes_between_members_as_percent_of_their_mean_size": 1.8}, "PBEsol against r²SCAN": {"on_each_member's_sign": {"agree": 2, "disagree": 0}, "on_each_pair's_order": {"agree": 1, "disagree": 0}, "mean_difference": 0.46, "mean_absolute_difference_as_percent_of_the_mean_size": 5.7, "mean_absolute_difference_in_changes_between_members_as_percent_of_their_mean_size": 7.4}, "RPBE against r²SCAN": {"on_each_member's_sign": {"agree": 2, "disagree": 0}, "on_each_pair's_order": {"agree": 1, "disagree": 0}, "mean_difference": -0.345, "mean_absolute_difference_as_percent_of_the_mean_size": 4.2, "mean_absolute_difference_in_changes_between_members_as_percent_of_their_mean_size": 7.0}, "HSE06 against r²SCAN": {"on_each_member's_sign": {"agree": 2, "disagree": 0}, "on_each_pair's_order": {"agree": 1, "disagree": 0}, "mean_difference": 0.29, "mean_absolute_difference_as_percent_of_the_mean_size": 3.6, "mean_absolute_difference_in_changes_between_members_as_percent_of_their_mean_size": 6.0}}}]}